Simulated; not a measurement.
{"formula": "Ni9GaSn2", "space_group": "P4/mmm", "property": "relaxed structure and formation energy", "method": {"name": "r²SCAN", "program": "dft", "known_error": "On magnetic metals in our tests, it missed measured formation enthalpies by 0.08 eV per atom and volumes by 2% on average. Its competing phases and elements may have used any of our builds. Put on one zero, their energies agreed within 0.13 meV per atom in nine of ten, but about one magnetic run in fifty ended in another state."}, "notes": ["A learned potential took the relaxation's first steps, and DFT finished it. No distortion of lower symmetry was looked for, except any that an order of spins or orbitals brings, so the crystal may be unstable against one.", "The values with spin–orbit coupling rest on a further run, with no atom moved and the spins started along c. All the others leave it out.", "The hull is built from a list of measured and predicted phases of these elements, in the same method. Most of those were relaxed by a learned potential and then loosely by DFT, which in a few left the potential's cell as it was.", "In our tests the cohesive energies of 22 transition metals missed by 0.4 eV per atom on average, and a compound carries its elements' errors in proportion.", "The states at the Fermi level are averaged over about 0.1 eV.", "A label such as Ni1 counts that element's sites, in the structure's order.", "The formation energy is relative to ferromagnetic fcc Ni, α-Ga and grey Sn.", "Our list of phases has no other structure of this formula, so none was compared.", "r²SCAN puts grey tin, the reference for Sn, about 0.1 eV per atom too far below white tin, the metal (against the real difference in Mehl et al., arXiv:2010.07168). So a metal's formation energy can be about 0.1 eV too high for each Sn atom, as our fit to measured intermetallics also finds, with a wide scatter. That changes its energy above the hull only where elemental Sn is a competing phase.", "r²SCAN can give a metal moments that are too large, or that the real one lacks, and can choose the wrong order."], "caution": "Some of these results are doubtful; see the notes after them.", "values": {"formation_energy_eV_per_atom": -0.174, "energy_above_hull_meV_per_atom": 9, "cohesive_energy_eV_per_atom": 4.44, "band_gap_eV": 0.0, "states_at_fermi_level_per_eV_per_atom": 0.5, "unenhanced_sommerfeld_coefficient_mJ_per_K2_per_mol_of_atoms": 1.18, "density_g_per_cm3": 9.58, "volume_Å3_per_atom": 12.07, "magnetic_order": "antiferromagnetic", "kind_of_order_is_decided_in_this_method": false, "net_moment_μB_per_formula_unit": 0.0, "formation_energy_with_spin_orbit_eV_per_atom": -0.173, "band_gap_with_spin_orbit_eV": 0.0, "states_at_fermi_level_with_spin_orbit_per_eV_per_atom": 0.49, "dimensions_of_bonding": 3, "is_polar": false, "nearest_neighbours_Å": {"Ni–Ga": 2.48, "Ni–Ni": 2.48, "Ni–Sn": 2.58}, "neighbours": {"Ni1": "8 Ni at 2.48 Å and 4 Ga at 2.58 Å [cuboctahedron]", "Ni2": "8 Ni (4 at 2.58 and 4 at 2.61 Å) and 4 Sn at 2.61 Å [cuboctahedron]", "Ni3": "4 Sn at 2.58 Å and 8 Ni (4 at 2.61 and 4 at 2.63 Å) [cuboctahedron]", "Ni4": "8 Ni (2 at 2.48, 4 at 2.58 and 2 at 2.63 Å), 2 Ga at 2.48 Å and 2 Sn at 2.62 Å [cuboctahedron]", "Ga": "12 Ni (8 at 2.48 and 4 at 2.58 Å) [cuboctahedron]", "Sn": "12 Ni (4 at 2.58, 4 at 2.61 and 4 at 2.62 Å) [cuboctahedron]"}, "shortest_distances_of_other_pairs_Å": {"Ga–Sn": 3.56, "Ga–Ga": 3.65, "Sn–Sn": 3.65}, "lowest_mixture_of_other_formulas": [{"formula": "Ni3Sn2", "space_group": "Pnma", "share_of_atoms": 0.417, "formation_energy_eV_per_atom": -0.215, "structure_is_from": "the Materials Project"}, {"formula": "Ni3Ga", "space_group": "Pm-3m", "share_of_atoms": 0.333, "formation_energy_eV_per_atom": -0.278, "structure_is_from": "the Materials Project"}, {"formula": "Ni", "share_of_atoms": 0.25}], "energy_above_that_mixture_meV_per_atom": 9}, "structure": {"cell": {"a": 3.653, "c": 10.851}, "sites": [["Ni", "1a", 0, 0, 0], ["Ni", "2e", 0, 0.5, 0.5], ["Ni", "2g", 0, 0, 0.3288], ["Ni", "4i", 0, 0.5, 0.1551], ["Ga", "1c", 0.5, 0.5, 0], ["Sn", "2h", 0.5, 0.5, 0.3279]], "relaxed_in": "r²SCAN", "before_relaxation": {"source": "a calculated one from the Alexandria database", "space_group": "P4/mmm", "cell": {"a": 3.703, "c": 10.942}, "sites": [["Ni", "1a", 0, 0, 0], ["Ni", "2e", 0, 0.5, 0.5], ["Ni", "2g", 0, 0, 0.3291], ["Ni", "4i", 0, 0.5, 0.1556], ["Ga", "1c", 0.5, 0.5, 0], ["Sn", "2h", 0.5, 0.5, 0.3274]]}}, "notes_on_the_results": {"notes": ["The relaxed crystal is itself among the listed phases, one from Alexandria.", "The magnetic order is undecided, since the lowest states are too close to rank with confidence."]}, "run_times": {"relaxation_and_ground_state": ["The learned potential PET-OMat, first guess at the structure, which DFT may not use (12 atoms): 7 s on 4 vCPUs (AMD EPYC).", "r²SCAN single point, 8 runs (12 atoms): from 16 s (324 k-points, light settings) to 35 s (324 k-points, spin-polarised, light settings) on 4 vCPUs (AMD EPYC), summing to 3.2 min.", "r²SCAN single point, 10 runs (spin-polarised): from 12 s (12 atoms, 324 k-points, light settings) to 1.9 min (24 atoms, 200 k-points, light settings) on 16 vCPUs (AMD EPYC), summing to 5.7 min.", "r²SCAN relaxation (12 atoms, 256 k-points, spin-polarised, 5 steps): 18 s on 16 vCPUs (AMD EPYC).", "r²SCAN single point, 3 runs (24 atoms, spin-polarised, light settings): from 97 s to 6.3 min (both of those: 192 k-points) on 16 vCPUs (AMD EPYC), summing to 9.9 min.", "r²SCAN single point with band energies (24 atoms, 392 k-points, bands at 96 k-points, spin-polarised): 61 s on 16 vCPUs (AMD EPYC).", "r²SCAN single point with density of states (24 atoms, 98 k-points, 784-point k-mesh for the density of states, spin-polarised): 40 s on 16 vCPUs (AMD EPYC).", "r²SCAN+SOC single point with density of states (24 atoms, 98 k-points, 784-point k-mesh for the density of states): 2.8 min on 16 vCPUs (AMD EPYC).", "Together these used 5.6 vCPU-hours."]}}